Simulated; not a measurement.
{"material": "amorphous SiO₂/largely crystalline HfO₂ with an oxide layer of 75% Bi and 25% La", "family": "dipole layers between amorphous silica and largely crystalline hafnia", "design": {"dopant": "La", "codopant": "Bi", "share": 75}, "added_cations_1e14_per_cm2": {"Bi": 5.44, "La": 1.81}, "method": "Learned potentials made this structure. NEP89 quenched the two films, and PET-MAD relaxed them, and then, with every mass set to 25 u, melted the middle of the stack at 5000 K, held it at 3200 K for 4.5 ps, cooled it to 1400 K in 9 ps and then to 100 K, and relaxed it. r²SCAN at 500 eV (PAW, Γ point, dipole correction) then relaxed it for up to 12 steps, towards 0.12 eV/Å. Atoms tagged 0 stayed where the potentials put them, and those tagged 2 moved as one body. The undoped stacks' and crystalline oxides' values were calculated beforehand in the DFT code, with the same PAW files. A threshold shift is the vacuum step of a blank, which is the same stack with a layer of HfO₂, less this stack's.", "check_against_measurements": "This method missed its check: for six elements, differences between mean shifts were 0.32 V off, where 0.25 was allowed and predicting no change gives 0.44. That supports a large change's direction, and not its size. The other quantities are unchecked. No measured shift was compared for Bi.", "limits": "There is no silicon channel, gate metal or fixed charge, and the layer was put at the interface by hand. The potentials have no explicit long-range electrostatics. PET-MAD's energies favour large dipoles more than r²SCAN's do, so it probably exaggerates differences between layers. The slab's free faces can set its gap. The melt's height is fixed by an assumed volume for each oxide, which the added thickness mostly repeats.", "note": "This is one small glass. Its step scatters from glass to glass by 0.6 to 1.2 V, depending on the layer, so only the mean of many is a prediction. A state's shares are as the DFT code divides it among the atoms, and another division would give other shares.", "zero_of_the_shifts": "The blank only adds HfO₂ to HfO₂, which should shift nothing, yet its vacuum step lies 0.26 ± 0.05 V from that of the stack with no layer, for an unknown cause. So the zero of these shifts is unsure by about that much, and those from the blank were mostly more negative than the measured ones.", "threshold_shift_of_all_cells_V": {"mean": -0.705, "standard_error": 0.06, "cells": 126, "mean_from_the_stack_with_no_layer": -0.448}, "r2SCAN": {"vacuum_step_hafnia_less_silica_eV": -0.738, "slab_gap_eV": 3.302, "highest_filled_state_shares": {"O": 0.82, "Si": 0.0, "Hf": 0.04, "Bi": 0.13, "La": 0.0}, "lowest_empty_state_shares": {"O": 0.45, "Si": 0.03, "Hf": 0.03, "Bi": 0.47, "La": 0.02}, "threshold_shift_V": -0.855, "largest_force_left_eV_per_angstrom": 0.094, "dopants": {"Bi": {"effective_coordination_number": 4.51, "oxygen_bond_angstrom": 2.252, "share_of_its_oxygens_on_Si": 0.27, "share_of_its_oxygens_on_Hf": 0.73}, "La": {"effective_coordination_number": 4.96, "oxygen_bond_angstrom": 2.41, "share_of_its_oxygens_on_Si": 0.2, "share_of_its_oxygens_on_Hf": 0.8}}, "Si_O_Si_bridges": 44, "oxygens_on_one_Si": 8, "O_O_bonds": 0}, "structure_from_the_learned_potentials": {"cell_angstrom": [10.5, 10.5, 29.0], "elements": "O O O Si O Si O Si O O O Si Si O Si O Si O O Si O O O Si Si O O O Si Si O Si O Si O Si O Si O Si O O Si O Si O O O O Si O O O O O O O O O O Si O Si O Si O O O O O Si O O O O O Hf O Hf Hf Hf Hf O O O O Hf O O Hf O O Hf O O Hf O O Hf O O O Hf O O O O Hf O Hf Hf O O O Hf O Hf O Hf O Hf O O Hf O O O O O O O O O O Hf Hf O Hf O Hf O O Hf O Bi O O La O Bi O Bi O O O O O La O O Bi Bi Bi O", "tags": "00010110010111000001011011011100011010101001101101001010110000110101000111112111221121212222221222112111212122122211121211122221211211212212211211111111111111111111", "positions_angstrom": [[5.747, 2.725, 7.378], [1.735, 3.892, 5.41], [0.318, 4.396, 7.556], [6.326, 3.009, 8.873], [6.294, 5.914, 7.238], [4.738, 3.709, 11.396], [1.264, 3.828, 9.989], [0.259, 4.372, 5.929], [9.318, 0.576, 5.148], [8.191, 5.529, 12.005], [5.131, 6.697, 5.142], [9.743, 8.661, 11.093], [0.606, 4.995, 9.032], [1.171, 2.255, 12.368], [8.843, 1.992, 5.808], [10.344, 5.91, 5.525], [7.461, 5.685, 8.34], [9.013, 8.357, 5.788], [1.593, 8.544, 7.512], [6.569, 8.885, 10.991], [6.5, 4.325, 5.187], [5.635, 8.948, 9.643], [10.087, 7.223, 11.771], [5.953, 2.95, 5.789], [1.552, 8.003, 9.035], [6.293, 7.471, 11.828], [3.918, 0.04, 8.375], [9.767, 5.469, 9.857], [9.69, 5.71, 11.467], [4.261, 8.956, 8.76], [9.634, 3.344, 5.318], [9.035, 6.769, 5.99], [1.346, 0.962, 8.18], [0.524, 3.347, 11.394], [4.968, 2.291, 12.094], [6.416, 5.857, 5.609], [0.344, 8.71, 9.882], [2.049, 9.017, 6.029], [7.198, 1.874, 9.653], [10.226, 0.905, 8.211], [7.015, 6.332, 9.744], [4.352, 7.884, 7.481], [3.193, 3.701, 6.138], [1.486, 6.372, 8.995], [6.812, 6.018, 11.323], [0.735, 9.336, 5.172], [2.999, 8.428, 9.682], [5.797, 4.89, 11.804], [9.304, 1.963, 7.377], [8.583, 1.746, 10.539], [8.743, 6.346, 7.562], [9.842, 10.011, 7.484], [9.487, 3.056, 10.907], [4.4, 3.028, 5.224], [8.183, 8.851, 10.622], [3.531, 5.275, 6.619], [5.055, 3.506, 9.78], [3.345, 4.341, 11.974], [7.236, 1.981, 5.473], [2.794, 10.474, 6.137], [9.833, 9.723, 5.884], [7.792, 6.409, 5.034], [9.534, 9.506, 13.984], [8.182, 1.149, 11.941], [3.943, 6.858, 6.245], [9.67, 0.843, 9.721], [7.516, 4.09, 8.657], [0.291, 4.776, 12.238], [2.828, 7.73, 5.431], [3.059, 2.506, 7.26], [2.815, 0.906, 7.489], [6.081, 9.932, 12.113], [2.174, 2.742, 20.38], [4.045, 0.05, 18.091], [9.203, 5.476, 20.052], [4.192, 7.75, 18.047], [0.43, 5.608, 23.535], [5.588, 9.504, 16.426], [9.195, 4.052, 18.51], [0.372, 1.329, 19.885], [2.18, 8.272, 22.431], [7.428, 5.608, 23.535], [9.672, 3.925, 16.427], [1.954, 7.748, 16.291], [7.43, 6.86, 21.952], [0.552, 5.264, 18.242], [9.179, 8.271, 22.433], [2.241, 5.46, 20.165], [7.427, 4.136, 22.148], [5.676, 3.021, 22.437], [0.428, 9.387, 22.148], [9.177, 4.46, 23.963], [7.43, 0.356, 23.541], [7.427, 1.61, 21.96], [0.555, 2.69, 18.359], [0.429, 0.355, 23.542], [5.683, 9.709, 23.963], [2.179, 4.458, 23.965], [2.165, 3.996, 18.781], [2.117, 0.27, 19.904], [7.431, 9.389, 22.144], [3.616, 2.619, 18.252], [7.376, 6.493, 19.761], [9.172, 0.189, 20.214], [5.674, 1.652, 23.914], [7.443, 7.952, 18.354], [2.177, 6.9, 23.903], [0.403, 6.614, 19.841], [5.678, 6.903, 23.905], [3.927, 5.608, 23.533], [4.349, 0.791, 16.167], [3.925, 4.135, 22.145], [9.177, 9.707, 23.966], [9.18, 1.65, 23.914], [3.482, 6.62, 16.368], [9.201, 7.998, 20.353], [5.764, 9.251, 18.52], [2.176, 1.648, 23.916], [9.063, 9.252, 18.764], [5.676, 4.462, 23.959], [3.91, 1.338, 19.809], [5.607, 5.457, 19.792], [5.694, 2.686, 20.114], [2.176, 3.018, 22.44], [0.428, 6.86, 21.95], [3.929, 6.861, 21.95], [2.181, 9.706, 23.961], [7.738, 2.585, 18.235], [9.181, 6.901, 23.907], [3.528, 5.283, 17.891], [2.139, 7.98, 20.116], [0.428, 1.608, 21.958], [0.014, 7.84, 18.181], [2.152, 5.373, 15.109], [9.177, 3.02, 22.439], [3.981, 6.59, 19.784], [3.926, 1.609, 21.958], [5.681, 8.272, 22.431], [7.635, 5.253, 18.105], [3.931, 0.355, 23.541], [3.933, 9.388, 22.147], [9.229, 2.76, 20.279], [7.423, 1.352, 19.833], [0.429, 4.135, 22.148], [6.037, 8.803, 14.462], [2.418, 1.333, 15.392], [0.081, 0.194, 14.518], [10.481, 1.863, 16.262], [4.454, 6.746, 14.609], [1.952, 0.594, 13.458], [5.649, 0.18, 20.016], [2.864, 6.003, 13.227], [10.024, 9.604, 12.379], [7.47, 10.444, 18.302], [0.048, 0.1, 18.042], [5.54, 2.239, 16.226], [4.704, 0.0, 14.277], [0.025, 6.361, 16.056], [5.613, 7.983, 20.253], [7.999, 9.982, 14.287], [6.499, 1.295, 13.186], [2.006, 9.225, 18.266], [5.798, 3.701, 18.014], [9.799, 8.077, 14.678]]}, "structure_after_r2SCAN": {"cell_angstrom": [10.5, 10.5, 29.0], "elements": "O O O Si O Si O Si O O O Si Si O Si O Si O O Si O O O Si Si O O O Si Si O Si O Si O Si O Si O Si O O Si O Si O O O O Si O O O O O O O O O O Si O Si O Si O O O O O Si O O O O O Hf O Hf Hf Hf Hf O O O O Hf O O Hf O O Hf O O Hf O O Hf O O O Hf O O O O Hf O Hf Hf O O O Hf O Hf O Hf O Hf O O Hf O O O O O O O O O O Hf Hf O Hf O Hf O O Hf O Bi O O La O Bi O Bi O O O O O La O O Bi Bi Bi O", "tags": "00010110010111000001011011011100011010101001101101001010110000110101000111112111221121212222221222112111212122122211121211122221211211212212211211111111111111111111", "positions_angstrom": [[5.747, 2.725, 7.378], [1.735, 3.892, 5.41], [0.318, 4.396, 7.556], [6.324, 3.019, 8.866], [6.294, 5.914, 7.238], [4.689, 3.79, 11.303], [1.289, 3.859, 9.936], [0.259, 4.372, 5.929], [9.318, 0.576, 5.148], [8.2, 5.604, 11.982], [5.131, 6.697, 5.142], [9.727, 8.675, 10.976], [0.616, 5.023, 9.007], [1.115, 2.265, 12.254], [8.843, 1.992, 5.808], [10.344, 5.91, 5.525], [7.461, 5.685, 8.34], [9.013, 8.357, 5.788], [1.593, 8.544, 7.512], [6.601, 8.894, 10.881], [6.5, 4.325, 5.187], [5.659, 8.95, 9.552], [10.135, 7.263, 11.689], [5.953, 2.95, 5.789], [1.577, 8.007, 9.024], [6.276, 7.509, 11.756], [3.918, 0.04, 8.375], [9.768, 5.518, 9.801], [9.688, 5.758, 11.407], [4.266, 8.96, 8.737], [9.634, 3.344, 5.318], [9.035, 6.769, 5.99], [1.346, 0.962, 8.18], [0.501, 3.379, 11.302], [4.812, 2.355, 11.989], [6.416, 5.857, 5.609], [0.372, 8.747, 9.82], [2.049, 9.017, 6.029], [7.171, 1.87, 9.645], [10.226, 0.905, 8.211], [6.998, 6.328, 9.727], [4.352, 7.884, 7.481], [3.193, 3.701, 6.138], [1.516, 6.382, 8.977], [6.797, 6.04, 11.308], [0.735, 9.336, 5.172], [3.021, 8.425, 9.676], [5.82, 4.881, 11.786], [9.304, 1.963, 7.377], [8.574, 1.794, 10.519], [8.743, 6.346, 7.562], [9.842, 10.011, 7.484], [9.489, 3.124, 10.739], [4.4, 3.028, 5.224], [8.189, 8.78, 10.447], [3.531, 5.275, 6.619], [5.05, 3.584, 9.705], [3.306, 4.51, 11.747], [7.236, 1.981, 5.473], [2.794, 10.474, 6.137], [9.833, 9.723, 5.884], [7.792, 6.409, 5.034], [9.413, 9.588, 13.809], [8.201, 1.369, 11.987], [3.943, 6.858, 6.245], [9.641, 0.84, 9.712], [7.516, 4.09, 8.657], [0.264, 4.795, 12.168], [2.828, 7.73, 5.431], [3.059, 2.506, 7.26], [2.815, 0.906, 7.489], [6.211, 10.007, 11.956], [1.987, 2.849, 19.894], [3.873, 0.161, 17.695], [9.023, 5.58, 19.6], [4.01, 7.881, 17.629], [0.239, 5.715, 23.06], [5.4, 9.611, 16.067], [9.018, 4.172, 18.062], [0.18, 1.438, 19.409], [1.99, 8.38, 21.955], [7.238, 5.716, 23.06], [9.49, 4.076, 15.962], [1.824, 7.893, 15.812], [7.24, 6.968, 21.476], [0.366, 5.373, 17.8], [8.988, 8.379, 21.958], [2.052, 5.549, 19.715], [7.237, 4.244, 21.672], [5.486, 3.128, 21.962], [0.238, 9.494, 21.672], [8.987, 4.568, 23.487], [7.24, 0.463, 23.066], [7.236, 1.717, 21.484], [0.379, 2.797, 17.861], [0.239, 0.462, 23.066], [5.493, 9.816, 23.487], [1.989, 4.566, 23.489], [1.985, 4.102, 18.304], [1.911, 0.376, 19.432], [7.241, 9.497, 21.668], [3.457, 2.734, 17.769], [7.204, 6.613, 19.304], [8.986, 0.288, 19.756], [5.484, 1.76, 23.438], [7.248, 8.065, 17.892], [1.987, 7.008, 23.427], [0.224, 6.728, 19.384], [5.488, 7.011, 23.429], [3.737, 5.716, 23.058], [4.205, 0.905, 15.798], [3.735, 4.242, 21.669], [8.986, 9.814, 23.49], [8.99, 1.758, 23.438], [3.36, 6.79, 15.947], [9.002, 8.101, 19.87], [5.576, 9.366, 18.135], [1.986, 1.756, 23.44], [8.866, 9.37, 18.294], [5.486, 4.57, 23.484], [3.72, 1.457, 19.354], [5.431, 5.568, 19.317], [5.509, 2.807, 19.628], [1.986, 3.125, 21.964], [0.238, 6.967, 21.474], [3.739, 6.968, 21.474], [1.991, 9.814, 23.485], [7.547, 2.717, 17.772], [8.991, 7.009, 23.432], [3.325, 5.425, 17.446], [1.945, 8.085, 19.629], [0.238, 1.716, 21.482], [-0.159, 7.961, 17.719], [2.1, 5.5, 14.712], [8.986, 3.128, 21.963], [3.786, 6.682, 19.335], [3.736, 1.717, 21.482], [5.491, 8.38, 21.955], [7.469, 5.382, 17.64], [3.741, 0.463, 23.065], [3.743, 9.496, 21.671], [9.051, 2.869, 19.798], [7.237, 1.469, 19.375], [0.238, 4.242, 21.672], [6.02, 8.888, 14.19], [2.313, 1.412, 15.047], [0.123, 0.079, 14.354], [10.226, 1.964, 15.787], [4.341, 7.006, 14.192], [1.925, 0.541, 13.194], [5.467, 0.302, 19.618], [2.763, 6.214, 12.86], [9.891, 9.69, 12.209], [7.268, 10.568, 17.864], [-0.18, 0.233, 17.568], [5.452, 2.305, 15.737], [4.587, 0.072, 13.918], [-0.108, 6.402, 15.623], [5.436, 8.078, 19.806], [7.969, 10.222, 14.239], [6.382, 1.446, 13.109], [1.801, 9.344, 17.78], [5.639, 3.851, 17.55], [9.478, 8.085, 14.37]]}, "run_times": ["melt and quench of 2 cells with the learned potential PET-MAD, 64 runs (164 atoms): 2,636 to 8,797 s each on 4 vCPUs (AMD EPYC, Intel Xeon).", "r²SCAN relaxation, 127 runs (164 atoms): 116 to 1,249 s each on 16 vCPUs (AMD EPYC, Intel Xeon).", "HSE06 single point, 4 runs (164 atoms): 659 to 1,110 s each on 16 vCPUs (Intel Xeon)."]}